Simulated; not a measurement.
{"material": "Fm-3m TiN(100) on P4/mmm FePt(001)", "family": "joints between two conductors", "design": {"substrate": "FePt", "film": "TiN", "fit": 1}, "method": "One abrupt interface between two stoichiometric slabs in vacuum, at 0 K, with the film strained to the substrate. Indices are on the axes of each space group's standard setting. Each crystal was relaxed beforehand in r²SCAN+rVV10 in VASP. The learned potential PET-MAD ranked its faces and endings, and with D3 chose the arrangement, and but for magnetic metals and some other magnets set the film's thinning and inner displacements and each slab's far face, which DFT holds as they are. r²SCAN+rVV10 in our DFT code (PAW, 480 eV, dipole correction) relaxed up to 6 Å on each side of the interface, and the same atoms of each slab alone, for up to three pairs of endings. The values are those of the pair with the highest work of separation less the cost of its two cuts, which is the potential's less what the bare slabs gain in DFT.", "check_against_measurements": {"summary": "The works were compared with published values for 30 pairs. The 6 pairs of solid elements, whose values rest on estimated surface energies, were 0.27 J/m² off (root mean square), but the 24 of a metal on a carbide, nitride or boride, mostly measured as liquid drops and then raised by 28% (the median by which the solid metals' calculated surface energies exceed their liquids' measured surface tensions), were 1.3 J/m² too high on average, and their differences hardly beat predicting none (1.15 against 1.26 J/m²). The work functions of 41 faces, nearly all of elements, were 0.31 eV off, and 0.11 eV too low on average. Works between other compounds, and the distance, are unchecked. About a fifth of the library was added after this comparison: most of its magnets, ordered alloys and semimetals, every crystal of over 24 atoms, and those with Pr, Nd or a noble gas.", "properties": {"work of separation": {"bar": "missed, with an error in a change of 1.18 J/m², against a bar of 0.45 and 1.44 for predicting no change", "least_change_taken_as_resolved": "1.45 J/m²"}, "contact potential": {"bar": "missed, with an error in a change of 0.41 eV, against a bar of 0.30 and 0.82 for predicting no change", "least_change_taken_as_resolved": "0.45 eV"}}}, "warnings": ["Nothing tests how far the two crystals would react in time, or whether this interface could be grown. Other faces, endings or oxygen contents can give very different values."], "substrate": {"formula": "FePt", "space_group": "P4/mmm", "lattice_lengths_A": [2.727, 2.727, 3.709], "face": "(001)", "cells_in_the_ending": 1, "outer_planes_before_relaxing": "Fe, Pt at 1.9 Å", "on_the_relaxed_bare_face": "each element's outermost atom lies at a depth of 0.0 Å for Fe and 1.8 Å for Pt", "bare_work_function_eV": 4.54}, "film": {"formula": "TiN", "space_group": "Fm-3m", "lattice_lengths_A": [4.233, 4.233, 4.233], "face": "(100)", "cells_in_the_ending": 1, "outer_planes_before_relaxing": "TiN, TiN at 2.1 Å", "on_the_relaxed_bare_face": "each element's outermost atom lies at a depth of 0.0 Å for N and 0.2 Å for Ti", "note": "The lattice lengths are the unstrained crystal's, and the bare levels the strained film's.", "bare_work_function_eV": 2.84}, "fit": "4 cells of TiN(100) on 5 of FePt(001), with [01-1] along [120], in 37.2 Å² and 88 atoms; the film is strained by +1.9% and +1.9% in the plane and −0.5% along its normal", "values": {"work_of_separation_J_per_m2": 2.58, "shortest_distance_across_A": 1.94, "contact_potential_eV": -1.7}, "standard_errors": {}, "definitions": {"work_of_separation_J_per_m2": "The energy to part the interface into two relaxed slabs, with the film still strained.", "shortest_distance_across_A": "The shortest distance between an atom of the substrate and one of the film.", "contact_potential_eV": "The film's work function less the substrate's, on the bare faces that join."}, "search": ["the learned potential PET-MAD, with D3's dispersion, relaxed 32 placings of 2 pairs of endings, and has a work of separation of 4.00 J/m² for this one", "FePt ends, before relaxing and in one cell of its face, in Fe, Pt at 1.9 Å", "TiN ends, before relaxing and in one cell of its face, in TiN, TiN at 2.1 Å", "the potential has no spin, and was given Cr in place of Fe", "in the search, ferromagnetic FePt kept its bulk's structure throughout"], "other_endings": [], "bonding": "shortest distance across 1.94 Å (N–Fe, the film's atom first); contacts within 1.17 times their covalent radii and 0.7 Å of both atoms' shortest: N–Fe 13.4 per nm² at 1.94–2.32 Å, Ti–Fe 21.5 per nm² at 2.48–2.91 Å", "structure": {"cell_A": [[2.727, 5.454, 0.0], [-5.454, 2.727, 0.0], [0.0, 0.0, 40.32]], "symbols": "Pt Fe Pt Fe Pt Fe Pt Fe Pt Fe Pt Fe Pt Fe Pt Fe Pt Fe Pt Fe Pt Fe Pt Fe Pt Fe Pt Fe Pt Fe Pt Fe Pt Fe Pt Fe Pt Fe Pt Fe Ti N Ti N Ti N Ti N Ti N Ti N Ti N Ti N Ti N Ti N Ti N Ti N Ti N Ti N Ti N Ti N Ti N Ti N Ti N Ti N Ti N Ti N Ti N Ti N", "substrate_atoms": 40, "positions_from_the_learned_potential_A": [[-1.36, 4.09, 7.46], [-2.73, 2.73, 9.31], [-1.36, 4.09, 11.16], [-2.73, 2.73, 13.02], [-1.36, 4.09, 14.87], [-2.73, 2.73, 16.73], [-1.36, 4.09, 18.58], [-2.73, 2.73, 20.44], [-1.36, 6.82, 7.46], [-2.73, 5.45, 9.31], [-1.36, 6.82, 11.16], [-2.73, 5.45, 13.02], [-1.36, 6.82, 14.87], [-2.73, 5.45, 16.73], [-1.36, 6.82, 18.58], [-2.73, 5.45, 20.44], [-4.09, 4.09, 7.46], [0.0, 0.0, 9.31], [-4.09, 4.09, 11.16], [0.0, 0.0, 13.02], [-4.09, 4.09, 14.87], [0.0, 0.0, 16.73], [-4.09, 4.09, 18.58], [0.0, 0.0, 20.44], [1.36, 4.09, 7.46], [-0.0, 2.73, 9.31], [1.36, 4.09, 11.16], [-0.0, 2.73, 13.02], [1.36, 4.09, 14.87], [-0.0, 2.73, 16.73], [1.36, 4.09, 18.58], [-0.0, 2.73, 20.44], [-1.36, 1.36, 7.46], [-0.0, 5.45, 9.31], [-1.36, 1.36, 11.16], [-0.0, 5.45, 13.02], [-1.36, 1.36, 14.87], [-0.0, 5.45, 16.73], [-1.36, 1.36, 18.58], [-0.0, 5.45, 20.44], [-4.09, 2.73, 32.7], [2.05, 4.78, 32.86], [2.04, 4.77, 30.72], [-4.09, 2.73, 30.74], [-4.09, 2.73, 28.65], [2.05, 4.77, 28.62], [2.04, 4.79, 26.53], [-4.09, 2.73, 26.54], [-4.09, 2.73, 24.47], [2.04, 4.78, 24.45], [1.92, 4.65, 22.39], [-4.09, 2.73, 22.13], [-2.73, 5.46, 32.7], [0.68, 2.05, 32.86], [0.68, 2.05, 30.72], [-2.73, 5.46, 30.74], [-2.73, 5.46, 28.65], [0.68, 2.05, 28.62], [0.67, 2.04, 26.53], [-2.73, 5.46, 26.55], [-2.73, 5.46, 24.49], [0.67, 2.04, 24.45], [0.8, 1.92, 22.39], [-2.73, 5.45, 22.39], [-1.36, 1.37, 32.7], [-0.68, 6.14, 32.86], [-0.68, 6.14, 30.72], [-1.36, 1.36, 30.74], [-1.37, 1.37, 28.65], [-0.68, 6.14, 28.62], [-0.67, 6.14, 26.53], [-1.36, 1.36, 26.54], [-1.37, 1.37, 24.48], [-0.68, 6.14, 24.45], [-0.8, 6.26, 22.39], [-1.36, 1.37, 21.71], [0.0, 4.09, 32.7], [-2.04, 3.41, 32.86], [-2.05, 3.41, 30.72], [0.0, 4.09, 30.74], [-0.0, 4.09, 28.65], [-2.04, 3.41, 28.62], [-2.04, 3.4, 26.53], [-0.0, 4.09, 26.54], [-0.0, 4.09, 24.47], [-2.04, 3.4, 24.45], [-1.92, 3.53, 22.39], [0.0, 4.09, 22.13]], "relaxed_positions_A": [[-1.36, 4.09, 7.46], [-2.73, 2.73, 9.31], [-1.36, 4.09, 11.16], [-2.73, 2.73, 13.02], [-1.36, 4.09, 14.87], [-2.73, 2.72, 16.73], [-1.39, 4.09, 18.58], [-2.83, 2.63, 20.39], [-1.36, 6.82, 7.46], [-2.73, 5.45, 9.31], [-1.36, 6.82, 11.16], [-2.73, 5.45, 13.02], [-1.36, 6.82, 14.87], [-2.73, 5.45, 16.72], [-1.37, 6.79, 18.58], [-2.73, 5.46, 20.53], [-4.09, 4.09, 7.46], [0.0, 0.0, 9.31], [-4.09, 4.09, 11.16], [0.0, 0.0, 13.02], [-4.09, 4.09, 14.87], [0.01, 0.01, 16.73], [-4.09, 4.12, 18.58], [0.11, 0.1, 20.39], [1.36, 4.09, 7.46], [0.0, 2.73, 9.31], [1.36, 4.09, 11.16], [0.0, 2.73, 13.02], [1.36, 4.09, 14.87], [-0.01, 2.73, 16.73], [1.39, 4.09, 18.58], [-0.1, 2.83, 20.39], [-1.36, 1.36, 7.46], [0.0, 5.45, 9.31], [-1.36, 1.36, 11.16], [0.0, 5.45, 13.02], [-1.36, 1.36, 14.87], [0.01, 5.45, 16.73], [-1.36, 1.36, 18.61], [0.1, 5.35, 20.39], [-4.09, 2.73, 32.84], [2.04, 4.77, 33.0], [2.04, 4.77, 30.85], [-4.09, 2.73, 30.87], [-4.1, 2.73, 28.78], [2.04, 4.77, 28.76], [2.03, 4.77, 26.66], [-4.09, 2.73, 26.68], [-4.09, 2.73, 24.59], [2.04, 4.77, 24.59], [1.94, 4.73, 22.55], [-4.09, 2.73, 22.33], [-2.73, 5.45, 32.84], [0.68, 2.05, 33.0], [0.68, 2.05, 30.85], [-2.73, 5.45, 30.87], [-2.73, 5.46, 28.78], [0.68, 2.04, 28.76], [0.68, 2.03, 26.66], [-2.73, 5.45, 26.68], [-2.73, 5.45, 24.58], [0.68, 2.05, 24.59], [0.72, 1.94, 22.55], [-2.73, 5.45, 22.47], [-1.36, 1.36, 32.84], [-0.68, 6.14, 33.0], [-0.68, 6.14, 30.85], [-1.36, 1.36, 30.87], [-1.37, 1.36, 28.78], [-0.68, 6.14, 28.76], [-0.69, 6.15, 26.66], [-1.37, 1.36, 26.69], [-1.37, 1.36, 24.57], [-0.68, 6.14, 24.59], [-0.72, 6.24, 22.55], [-1.37, 1.36, 22.47], [-0.0, 4.09, 32.84], [-2.05, 3.41, 33.0], [-2.05, 3.41, 30.85], [-0.0, 4.09, 30.87], [-0.0, 4.09, 28.78], [-2.05, 3.41, 28.76], [-2.03, 3.41, 26.66], [-0.0, 4.09, 26.68], [-0.0, 4.09, 24.59], [-2.05, 3.41, 24.59], [-1.94, 3.45, 22.55], [-0.0, 4.09, 22.33]], "largest_force_eV_per_A": 0.07}, "run_times": ["structure search with the learned potential PET-MAD and D3 (88 atoms): 307 s on 16 vCPUs (AMD EPYC).", "r²SCAN+rVV10 relaxation of a slab in our DFT code, 3 runs (40 to 88 atoms): 59 to 1,648 s each on 16 vCPUs (AMD EPYC).", "r²SCAN+rVV10 single point of a slab in our DFT code (88 atoms): 4,740 s on 16 vCPUs (AMD EPYC).", "r²SCAN+rVV10 single point of a slab in our DFT code, 2 runs (40 to 48 atoms): 33 to 103 s each on 16 vCPUs (AMD EPYC, Intel Xeon)."]}